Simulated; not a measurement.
{"material": "amorphous Al₂Hf₂O₇ on monolayer MoS₂", "family": "amorphous insulators on monolayer channels", "design": {"channel": "MoS2", "host": "Hf", "guest": "Al", "share": 0.5, "nitrogen": 0}, "what": "one periodic stack of amorphous Al₂Hf₂O₇ and monolayer MoS₂, with two interfaces", "formula": "Al22Hf22Mo12H8O81S24", "method": "A stack is periodic, with one perfect trigonal prismatic sheet of 12 formula units between the two faces of a film of the insulator. The film was melted and quenched alone by the learned potential PET-MAD, with every mass set to 25 u, and four hydrogens on each face, which extra anions balance (two H₂O in an oxide). Restraints kept it within 21 Å, the anions apart, and each hydrogen on an anion near its face. That potential, with D3's dispersion, laid the sheet on the film and set the stack's height. Then r²SCAN+rVV10 relaxed its atoms for up to about eight steps at Γ, and r²SCAN at one other k-point lined up the sheet and the film's middle by the potentials at their atoms. The insulator's edges are medians over 6 cells of the glass alone, which PET-MAD quenched and r²SCAN relaxed. They are from PBE0 with 1/ε∞ of exact exchange, in one snapshot of PET-MAD's zero-point and 300 K vibrations. The sheet is cut from the 2H crystal, as r²SCAN+rVV10 relaxes that. Its edges are the free sheet's in HSE06, each moved as spin–orbit coupling moves r²SCAN's. The code is our DFT code, but for the crystal, the spin–orbit shifts and the glass's ε∞, which are VASP's.", "check_against_measurements": {"summary": "This method failed its check, against 20 barriers for holes by photoemission on MoS₂ and WS₂ of one or more layers. A change of insulator was 1.31 eV off (root mean square), where 0.5 was allowed and predicting no change gives 1.28. The values were 1.0 eV off, and the worst, one each of TiO₂ and ZnO, 2.5 eV. Three changes of channel on silica were 0.95 eV off, against 0.57. Six conduction edges by internal photoemission were from 0.4 eV too low to 1.4 eV too high. These figures are from before hydrogen was tethered to the anions in the melt. The channel's gap, which the barrier for electrons subtracts, is unchecked, as are the density, the permittivity and the bonds.", "properties": {}}, "caveats": ["The barriers rest on the dipoles of the film's faces, which the potential and the assumed amount of hydrogen set, and the standard errors leave that out. The potential feels no long-range field, and nothing keeps a film unpolarised. So a stack's barriers are for the film's middle, between faces whose own can differ by 2 eV. An insulator that is grown on a sheet may meet it quite differently, and its screening of the sheet's gap isn't included.", "A stack has a gap if r²SCAN gives it over 0.3 eV at its one k-point. The others are averaged in, and the mean is unsound if they are the majority.", "By our own rule, a cell is partly crystallised if its cations' strongest Bragg peak is over half a perfect crystal's. Glassy ones have 0.15 to 0.4 of it, and some lie between.", "The hybrid's gaps of these glasses can miss those of real films by about 2 eV either way. Silica's is 9.9 eV against a measured 8.9 (Afanas'ev and Stesmans, 2000).", "The quick quench leaves defects in some films, such as molecules of water, or silicon with under four anions."], "against_photoemission": "This very pair wasn't compared. In the check's Al₀.₅₇Hf₀.₄₃O₁.₇₂ on multilayer MoS₂, the barrier for holes is 0.18 eV below one group's measured value. This design may miss by another amount.", "this_stack": {"electron_barrier_ev": 2.065, "hole_barrier_ev": 2.489, "r2scan_gap_at_one_k_point_ev": 2.127}, "mean_of_all_stacks": {"electron_barrier_ev": 2.344, "hole_barrier_ev": 2.21, "percent_with_a_gap": 100.0}, "partly_crystallised": false, "strongest_bragg_peak_of_the_cations": 0.266, "closest_pair_across_without_hydrogen": {"atoms": "S–O", "angstrom": 3.0}, "hydrogens_on_no_anion": 0, "oxygens_with_two_or_more_hydrogens": 1, "quench_ps": 14.1, "structure_from_learned_potential": {"lattice_angstrom": [[11.0, 0.0, 0.0], [-5.5, 9.526, 0.0], [0.0, 0.0, 25.987]], "sites_fractional": [["Mo", 0.1768, 0.6644, 0.0621], ["S", 0.8444, 0.3319, 0.0018], ["S", 0.843, 0.3317, 0.1216], ["Mo", 0.3444, 0.999, 0.0614], ["S", 0.0109, 0.6643, 0.0018], ["S", 0.0098, 0.6652, 0.1214], ["Mo", 0.1775, 0.1644, 0.0614], ["S", 0.8438, 0.8309, 0.0012], ["S", 0.8444, 0.8317, 0.121], ["Mo", 0.3443, 0.4982, 0.0616], ["S", 0.0107, 0.1655, 0.0017], ["S", 0.0094, 0.1639, 0.1209], ["Mo", 0.5115, 0.8317, 0.0615], ["S", 0.1759, 0.4968, 0.0026], ["S", 0.1773, 0.4979, 0.1219], ["Mo", 0.5115, 0.3317, 0.0612], ["S", 0.1775, 0.9981, 0.0014], ["S", 0.1771, 0.9968, 0.1209], ["Mo", 0.6781, 0.6648, 0.0615], ["S", 0.3444, 0.332, 0.0016], ["S", 0.3453, 0.3321, 0.1211], ["Mo", 0.8437, 0.9972, 0.061], ["S", 0.5115, 0.6647, 0.0019], ["S", 0.5116, 0.6653, 0.1214], ["Mo", 0.6775, 0.165, 0.0612], ["S", 0.344, 0.8318, 0.0024], ["S", 0.3449, 0.8328, 0.1215], ["Mo", 0.8437, 0.4979, 0.0616], ["S", 0.5107, 0.165, 0.0014], ["S", 0.5115, 0.1658, 0.1208], ["Mo", 0.0104, 0.8313, 0.0611], ["S", 0.6779, 0.4985, 0.0016], ["S", 0.6773, 0.4982, 0.1213], ["Mo", 0.0095, 0.3313, 0.0621], ["S", 0.6772, 0.9979, 0.0013], ["S", 0.6788, 0.9991, 0.1207], ["Hf", 0.8132, 0.5582, 0.3805], ["Hf", 0.459, 0.2132, 0.42], ["Al", 0.6514, 0.4697, 0.676], ["Hf", 0.4792, 0.0217, 0.533], ["O", 0.8566, 0.9066, 0.3539], ["O", 0.4501, 0.1478, 0.245], ["O", 0.0937, 0.0321, 0.5736], ["O", 0.893, 0.1813, 0.3512], ["Al", 0.908, 0.519, 0.5952], ["Al", 0.1557, 0.3484, 0.663], ["Al", 0.8696, 0.6008, 0.7439], ["O", 0.0676, 0.5996, 0.2578], ["O", 0.5306, 0.4231, 0.7428], ["Al", 0.7186, 0.7795, 0.6769], ["O", 0.4925, 0.2256, 0.3363], ["O", 0.3604, 0.6463, 0.2561], ["O", 0.2745, 0.044, 0.4053], ["Hf", 0.366, 0.7664, 0.636], ["Hf", 0.0842, 0.9895, 0.3753], ["O", 0.3374, 0.7854, 0.7136], ["O", 0.1673, 0.3628, 0.4107], ["O", 0.9018, 0.3808, 0.5538], ["O", 0.5205, 0.8453, 0.816], ["Hf", 0.1328, 0.7246, 0.4373], ["O", 0.3521, 0.8278, 0.4523], ["O", 0.5059, 0.5467, 0.8464], ["O", 0.1549, 0.1694, 0.3365], ["O", 0.5453, 0.8792, 0.521], ["O", 0.9599, 0.6846, 0.5681], ["O", 0.4269, 0.6565, 0.5802], ["Hf", 0.1483, 0.8745, 0.5667], ["O", 0.7509, 0.8744, 0.7366], ["O", 0.7775, 0.655, 0.7896], ["O", 0.5953, 0.0567, 0.7195], ["O", 0.2852, 0.7914, 0.5561], ["Hf", 0.5984, 0.1487, 0.2893], ["O", 0.1219, 0.405, 0.3059], ["Hf", 0.458, 0.795, 0.3904], ["O", 0.0215, 0.7701, 0.3788], ["O", 0.4956, 0.9683, 0.613], ["O", 0.1677, 0.9447, 0.3013], ["O", 0.2168, 0.8692, 0.6392], ["O", 0.5432, 0.9666, 0.2352], ["O", 0.9198, 0.5587, 0.4532], ["Al", 0.8062, 0.8653, 0.423], ["O", 0.5938, 0.9858, 0.3336], ["O", 0.8089, 0.8925, 0.6225], ["O", 0.2544, 0.356, 0.6028], ["O", 0.1523, 0.5673, 0.4729], ["Hf", 0.2863, 0.1529, 0.2762], ["O", 0.7746, 0.6556, 0.6917], ["Hf", 0.3533, 0.6806, 0.5085], ["Al", 0.4114, 0.5175, 0.7045], ["O", 0.3251, 0.6533, 0.9065], ["O", 0.7048, 0.3557, 0.4062], ["O", 0.5954, 0.2018, 0.5721], ["Hf", 0.7896, 0.342, 0.4726], ["O", 0.3169, 0.0881, 0.7368], ["Al", 0.614, 0.3694, 0.5659], ["O", 0.3164, 0.0583, 0.5363], ["O", 0.9153, 0.2588, 0.4629], ["O", 0.9674, 0.536, 0.3463], ["O", 0.2776, 0.5495, 0.6739], ["O", 0.6724, 0.9095, 0.4108], ["O", 0.8202, 0.9093, 0.8448], ["O", 0.0874, 0.2276, 0.5119], ["Al", 0.0724, 0.2693, 0.3533], ["Hf", 0.5529, 0.8677, 0.7415], ["Al", 0.5891, 0.5596, 0.7891], ["O", 0.3973, 0.5968, 0.3588], ["O", 0.0396, 0.3725, 0.7123], ["Hf", 0.1512, 0.5894, 0.7337], ["O", 0.984, 0.0357, 0.4321], ["Al", 0.8946, 0.3799, 0.6865], ["Hf", 0.1176, 0.7377, 0.3129], ["O", 0.0531, 0.9957, 0.6771], ["Al", 0.9695, 0.4349, 0.2915], ["O", 0.1778, 0.1536, 0.2204], ["O", 0.8229, 0.894, 0.4955], ["O", 0.3841, 0.388, 0.2913], ["Hf", 0.5837, 0.1432, 0.6559], ["O", 0.7153, 0.4553, 0.5117], ["O", 0.9633, 0.5224, 0.7814], ["Al", 0.107, 0.3794, 0.4748], ["O", 0.2388, 0.5706, 0.7941], ["Al", 0.3141, 0.5084, 0.2993], ["O", 0.4621, 0.3761, 0.5609], ["Al", 0.8431, 0.8449, 0.7883], ["O", 0.2951, 0.4653, 0.5019], ["Al", 0.8837, 0.2306, 0.5885], ["Al", 0.5303, 0.4085, 0.3264], ["O", 0.5266, 0.5333, 0.6525], ["Hf", 0.4041, 0.6496, 0.8395], ["Al", 0.3917, 0.2593, 0.7175], ["Al", 0.9864, 0.0353, 0.6248], ["O", 0.7915, 0.2995, 0.2772], ["O", 0.5076, 0.2736, 0.6662], ["O", 0.7757, 0.6903, 0.4299], ["Hf", 0.1565, 0.9196, 0.7085], ["O", 0.2606, 0.7548, 0.3621], ["O", 0.0273, 0.9158, 0.7777], ["O", 0.502, 0.4151, 0.393], ["O", 0.7906, 0.2375, 0.6447], ["O", 0.7317, 0.4635, 0.6148], ["O", 0.0032, 0.2047, 0.6285], ["O", 0.6805, 0.6678, 0.546], ["O", 0.5722, 0.1595, 0.4713], ["O", 0.4709, 0.6726, 0.4485], ["O", 0.8179, 0.0824, 0.5478], ["O", 0.355, 0.2783, 0.4669], ["O", 0.7026, 0.5323, 0.3185], ["O", 0.5562, 0.7922, 0.6657], ["Al", 0.7659, 0.0088, 0.3541], ["O", 0.0084, 0.5245, 0.6472], ["Hf", 0.8367, 0.6717, 0.5035], ["Hf", 0.6922, 0.8515, 0.5556], ["O", 0.0523, 0.7135, 0.7271], ["O", 0.5012, 0.6393, 0.7537], ["Al", 0.4295, 0.4977, 0.5944], ["Hf", 0.3745, 0.4666, 0.4282], ["O", 0.0715, 0.8187, 0.4878], ["O", 0.7737, 0.427, 0.7125], ["O", 0.2804, 0.3312, 0.7055], ["Hf", 0.2576, 0.2268, 0.5398], ["Al", 0.9225, 0.0959, 0.4885], ["H", 0.2831, 0.6323, 0.2344], ["H", 0.5037, 0.8692, 0.2466], ["H", 0.1138, 0.1508, 0.1948], ["H", 0.493, 0.9649, 0.2044], ["H", 0.7395, 0.9198, 0.8496], ["H", 0.0796, 0.0022, 0.7965], ["H", 0.9213, 0.4363, 0.8005], ["H", 0.2521, 0.6749, 0.9128]]}, "structure_after_r2scan": {"lattice_angstrom": [[11.0, 0.0, 0.0], [-5.5, 9.526, 0.0], [0.0, 0.0, 25.987]], "sites_fractional": [["Mo", 0.1934, 0.6627, 0.0634], ["S", 0.861, 0.3304, 0.0026], ["S", 0.8598, 0.3296, 0.123], ["Mo", 0.3609, 0.9973, 0.063], ["S", 0.0277, 0.6628, 0.0028], ["S", 0.0266, 0.6634, 0.1231], ["Mo", 0.1947, 0.1634, 0.0626], ["S", 0.8605, 0.8288, 0.0022], ["S", 0.8609, 0.8299, 0.1226], ["Mo", 0.3606, 0.4966, 0.0629], ["S", 0.0277, 0.1638, 0.0025], ["S", 0.0258, 0.1622, 0.1217], ["Mo", 0.5276, 0.8295, 0.0627], ["S", 0.193, 0.4958, 0.0034], ["S", 0.1938, 0.496, 0.1235], ["Mo", 0.5277, 0.3302, 0.0628], ["S", 0.1946, 0.9968, 0.0026], ["S", 0.194, 0.9963, 0.1228], ["Mo", 0.6939, 0.6631, 0.0627], ["S", 0.3611, 0.3305, 0.0026], ["S", 0.3612, 0.33, 0.1229], ["Mo", 0.8601, 0.9953, 0.062], ["S", 0.5272, 0.6628, 0.0026], ["S", 0.5275, 0.6632, 0.123], ["Mo", 0.6943, 0.163, 0.0624], ["S", 0.3601, 0.8305, 0.0036], ["S", 0.3611, 0.8303, 0.1232], ["Mo", 0.8605, 0.4965, 0.0629], ["S", 0.5272, 0.1633, 0.0026], ["S", 0.5288, 0.1638, 0.1227], ["Mo", 0.0275, 0.8299, 0.0626], ["S", 0.6941, 0.4966, 0.0027], ["S", 0.6939, 0.4967, 0.123], ["Mo", 0.0269, 0.3303, 0.063], ["S", 0.6933, 0.9956, 0.0021], ["S", 0.6951, 0.9964, 0.1222], ["Hf", 0.8089, 0.5589, 0.3799], ["Hf", 0.4522, 0.2128, 0.4196], ["Al", 0.6473, 0.4706, 0.6751], ["Hf", 0.4752, 0.0219, 0.5329], ["O", 0.8519, 0.9076, 0.3537], ["O", 0.443, 0.1453, 0.2445], ["O", 0.0876, 0.0311, 0.573], ["O", 0.8874, 0.1807, 0.3513], ["Al", 0.9042, 0.5199, 0.5952], ["Al", 0.1511, 0.3479, 0.6625], ["Al", 0.8661, 0.6024, 0.7428], ["O", 0.064, 0.5995, 0.2573], ["O", 0.528, 0.4233, 0.7416], ["Al", 0.7155, 0.7811, 0.6766], ["O", 0.4862, 0.2254, 0.3357], ["O", 0.3561, 0.6464, 0.2558], ["O", 0.2691, 0.0432, 0.4051], ["Hf", 0.3639, 0.7671, 0.6352], ["Hf", 0.0776, 0.9886, 0.3748], ["O", 0.3343, 0.7861, 0.7125], ["O", 0.1605, 0.3624, 0.4107], ["O", 0.8987, 0.3827, 0.5536], ["O", 0.5155, 0.844, 0.8153], ["Hf", 0.1266, 0.7239, 0.4367], ["O", 0.3452, 0.8261, 0.4518], ["O", 0.5029, 0.5459, 0.8454], ["O", 0.1507, 0.1704, 0.3375], ["O", 0.5392, 0.8785, 0.5201], ["O", 0.9553, 0.6845, 0.5674], ["O", 0.4235, 0.6563, 0.5793], ["Hf", 0.144, 0.8748, 0.5665], ["O", 0.7462, 0.8745, 0.7364], ["O", 0.7741, 0.6564, 0.7886], ["O", 0.5919, 0.0569, 0.7186], ["O", 0.2804, 0.7913, 0.5562], ["Hf", 0.5935, 0.1497, 0.2886], ["O", 0.1163, 0.4042, 0.3057], ["Hf", 0.4508, 0.7929, 0.3902], ["O", 0.0158, 0.7685, 0.3782], ["O", 0.4939, 0.969, 0.6125], ["O", 0.1622, 0.9458, 0.3021], ["O", 0.2122, 0.8729, 0.6387], ["O", 0.5388, 0.9686, 0.2344], ["O", 0.9142, 0.5577, 0.4525], ["Al", 0.8006, 0.8651, 0.4229], ["O", 0.5883, 0.9881, 0.3334], ["O", 0.8054, 0.8933, 0.6222], ["O", 0.25, 0.3558, 0.6024], ["O", 0.1462, 0.5665, 0.4728], ["Hf", 0.2822, 0.1535, 0.2767], ["O", 0.771, 0.6569, 0.6908], ["Hf", 0.3467, 0.6797, 0.5083], ["Al", 0.4067, 0.5179, 0.7034], ["O", 0.3286, 0.6549, 0.9064], ["O", 0.6992, 0.3562, 0.4053], ["O", 0.5932, 0.2027, 0.5713], ["Hf", 0.7828, 0.3412, 0.4715], ["O", 0.3159, 0.089, 0.736], ["Al", 0.6094, 0.3692, 0.5654], ["O", 0.3122, 0.0577, 0.5361], ["O", 0.9089, 0.2579, 0.4628], ["O", 0.9624, 0.5361, 0.3454], ["O", 0.2739, 0.5503, 0.6728], ["O", 0.6655, 0.907, 0.4099], ["O", 0.8179, 0.9113, 0.8447], ["O", 0.0814, 0.2274, 0.5119], ["Al", 0.0666, 0.269, 0.3534], ["Hf", 0.5474, 0.8677, 0.7411], ["Al", 0.5855, 0.5591, 0.7881], ["O", 0.39, 0.5947, 0.3587], ["O", 0.0367, 0.3728, 0.7115], ["Hf", 0.1474, 0.5901, 0.733], ["O", 0.9793, 0.0347, 0.4325], ["Al", 0.8907, 0.38, 0.6868], ["Hf", 0.1123, 0.7381, 0.3121], ["O", 0.0518, 0.0005, 0.6767], ["Al", 0.9647, 0.4349, 0.2907], ["O", 0.1697, 0.1527, 0.2223], ["O", 0.8146, 0.8945, 0.4951], ["O", 0.3785, 0.3876, 0.2911], ["Hf", 0.5804, 0.1439, 0.6553], ["O", 0.709, 0.4547, 0.5109], ["O", 0.959, 0.5215, 0.7798], ["Al", 0.1003, 0.3788, 0.475], ["O", 0.2353, 0.5701, 0.793], ["Al", 0.3082, 0.5077, 0.2988], ["O", 0.4575, 0.3754, 0.5601], ["Al", 0.8391, 0.8461, 0.7881], ["O", 0.2889, 0.4642, 0.5021], ["Al", 0.8794, 0.232, 0.588], ["Al", 0.5249, 0.409, 0.3261], ["O", 0.5218, 0.5328, 0.6516], ["Hf", 0.4003, 0.6479, 0.8386], ["Al", 0.3884, 0.26, 0.7167], ["Al", 0.9823, 0.0361, 0.6244], ["O", 0.7862, 0.3007, 0.2767], ["O", 0.5032, 0.2739, 0.6649], ["O", 0.7717, 0.6909, 0.4296], ["Hf", 0.1528, 0.9222, 0.7082], ["O", 0.2557, 0.755, 0.3609], ["O", 0.0235, 0.9176, 0.7775], ["O", 0.4941, 0.4137, 0.3925], ["O", 0.787, 0.239, 0.6443], ["O", 0.7274, 0.4649, 0.6139], ["O", 0.9987, 0.2053, 0.6278], ["O", 0.676, 0.6687, 0.5457], ["O", 0.566, 0.1602, 0.4709], ["O", 0.4639, 0.6717, 0.4484], ["O", 0.8111, 0.0823, 0.548], ["O", 0.3485, 0.2777, 0.4666], ["O", 0.6971, 0.5334, 0.3187], ["O", 0.5529, 0.7922, 0.6647], ["Al", 0.7593, 0.0085, 0.3538], ["O", 0.004, 0.5256, 0.6474], ["Hf", 0.8312, 0.6702, 0.5032], ["Hf", 0.6852, 0.8513, 0.5559], ["O", 0.0488, 0.7157, 0.7264], ["O", 0.4966, 0.6386, 0.7528], ["Al", 0.425, 0.497, 0.5934], ["Hf", 0.3676, 0.4655, 0.4282], ["O", 0.0664, 0.8182, 0.4869], ["O", 0.7698, 0.4286, 0.7115], ["O", 0.2766, 0.3318, 0.705], ["Hf", 0.252, 0.2264, 0.5395], ["Al", 0.9164, 0.0948, 0.4887], ["H", 0.278, 0.6344, 0.235], ["H", 0.502, 0.871, 0.2452], ["H", 0.1072, 0.1555, 0.1971], ["H", 0.4832, 0.9669, 0.2051], ["H", 0.739, 0.9244, 0.8501], ["H", 0.0768, 0.0026, 0.7971], ["H", 0.9181, 0.4373, 0.8001], ["H", 0.2827, 0.7033, 0.9194]]}, "definitions": "The barrier for holes is the channel's valence edge less the insulator's, and that for electrons is the insulator's conduction edge less the channel's. By our own rule, the glass's valence edge passes over one filled level for every 20 anions, which in oxides usually puts it 0.2 to 0.7 eV under the highest, and with nitrogen can put it further. Its conduction edge passes over up to as many empty levels that are spread over fewer than ten atoms.", "run_times": ["r²SCAN and HSE06 on the channel in our DFT code, 2 runs (3 to 12 atoms): 8 to 30 s each on 16 vCPUs (AMD EPYC, Intel Xeon).", "melt, quench and vibrations of the glass with PET-MAD, 6 runs (110 atoms): 1,183 to 3,055 s each on 4 vCPUs (AMD EPYC, Intel Xeon).", "r²SCAN relaxation of the glass in our DFT code, 6 runs (110 atoms): 103 to 421 s each on 16 vCPUs (AMD EPYC, Intel Xeon).", "levels of the glass in our DFT code, once with HSE06 and twice with dielectric-dependent PBE0, 6 runs (110 atoms): 289 to 497 s each on 16 vCPUs (AMD EPYC).", "melt and quench of the film with PET-MAD, 16 runs (133 atoms): 1,150 to 2,644 s each on 4 vCPUs (AMD EPYC, Intel Xeon).", "relaxation of the sheet on the film with PET-MAD and D3, 16 runs (169 atoms): 269 to 745 s each on 4 vCPUs (AMD EPYC, Intel Xeon).", "r²SCAN+rVV10 relaxation of the stack in our DFT code, 16 runs (169 atoms): 70 to 185 s each on 16 vCPUs (AMD EPYC, Intel Xeon)."]}